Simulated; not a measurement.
{"formula": "Pt2As", "space_group": "P6_3/mmc", "property": "electric field gradients and quadrupole couplings", "method": {"name": "r²SCAN", "program": "dft", "known_error": "In our tests on 74 crystals, 83 quadrupole couplings of various elements lay typically 10% from the measured ones, and within 25% four times in five, though small ones can be far off."}, "notes": ["The gradients are for atoms at rest. Vzz is the tensor's principal value of largest size. A coupling is the size of eQVzz/h, for the isotope's tabulated quadrupole moment Q (Stone, IAEA, INDC(NDS)-0833, 2021).", "Spin–orbit coupling is left out, which can move the gradients at and beside Pt. In our tests it moved some heavy elements' by next to nothing, and Bi's in Bi₂Se₃ by over half."], "caution": "Some of these results are doubtful; see the notes after them.", "values": {"sites": {"Pt": {"Vzz_1e21_V_per_m2": null}, "As": {"Vzz_1e21_V_per_m2": 0.82, "asymmetry": 0.0, "Vzz_axis": "along c", "isotope": "75As", "quadrupole_coupling_size_MHz": 6.17, "highest_NQR_line_MHz": 3.09}}}, "structure": {"cell": {"a": 3.608, "c": 9.078}, "sites": [["Pt", "4f", "1/3", "2/3", 0.0978], ["As", "2b", 0, 0, 0.25]], "relaxed_in": "r²SCAN", "starting_structure": "a calculated one from the Alexandria database"}, "ground_state": {"method": "r²SCAN", "program": "dft", "energy_above_hull_meV_per_atom": 29, "magnetic_order": "none"}, "notes_on_the_results": {"notes": ["In 10²¹ V/m², Vzz comes out as −17.8 (asymmetry 0.00) at Pt. That isn't given as a value, since it's what is left of large parts that cancel, on which our codes have disagreed.", "At As, a coarser mesh of k-points changes the gradient by 11%.", "By Löwdin's projections, As's p orbital along the axis of Vzz holds 1.15 electrons, and the two across it 1.13 each on average. These counts move charge from anions to cations, so they compare only between sites with like neighbours, and to about 0.03 electron. In our tests an imbalance of under 0.2 electron followed the gradient poorly."]}, "run_times": {"this_property": ["r²SCAN single point with electric field gradients, 2 runs (6 atoms): 18 s (2,100 k-points) and 30 s (4,761 k-points) on 4 vCPUs (AMD EPYC).", "r²SCAN single point (6 atoms, 1,176 k-points): 16 s on 4 vCPUs (AMD EPYC).", "Together these used 4.3 vCPU-minutes."]}}